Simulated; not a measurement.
{"formula": "MgVBO4", "space_group": "Cmcm", "property": "magnetic ordering temperature, exchange couplings and magnons", "method": {"name": "r²SCAN+U (U = 1 eV on V) fit to collinear orders' energies, with a classical Monte Carlo", "program": "The DFT code and UppASD 6.0.2", "known_error": "On oxides and fluorides with a U it was mostly too low, and came within a quarter of the measured ordering temperature for 7 of 9 in our first test but only 1 of 11 in a second, where it gave 0.1 to 2 times the measured one, and it was far too high for a ferromagnetic iodide."}, "notes": ["These values belong to the calculated collinear order, which may well not be the real one, and another order would have others.", "The couplings are from the energies of collinear orders, with the relaxed crystal held. 15 runs were made, in cells of up to 28 atoms. The k-meshes have 36 to 72 points.", "The model leaves out anisotropy, which can hold a collinear order against a small gain.", "The Curie–Weiss temperature is much rougher than an ordering temperature, and can have the wrong sign where couplings compete.", "A coupling's neighbours are the number of such pairs that an atom of its first site has, on average.", "With the same couplings, quantum spins S would have mean-field and Curie–Weiss temperatures (S + 1)/S times as large as these classical ones.", "With a U the couplings and magnons may still be too strong. Classical spins order too low, which can hide that in the temperature.", "The remaining notes are on the crystal's structure and ground state.", "In our tests on oxides, the gap in r²SCAN with a U missed measured ones by 0.5 eV on average, and was about as often too wide as too narrow.", "r²SCAN+U can choose the wrong magnetic order, or give one to a crystal that really has none."], "caution": "Some of these results are doubtful; see the notes after them.", "structure": {"cell": {"a": 5.234, "b": 7.91, "c": 6.052}, "sites": [["Mg", "4c", 0, 0.3304, 0.25], ["V", "4a", 0, 0, 0], ["B", "4c", 0, 0.6569, 0.25], ["O", "8f", 0, 0.2415, 0.5534], ["O", "8g", 0.2323, 0.5379, 0.25]], "relaxed_in": "r²SCAN+U (U = 1 eV on V)", "starting_structure": "a calculated one from the Alexandria database"}, "values": {"neel_temperature_K": 40, "mean_field_temperature_K": 223, "curie_weiss_temperature_K": -225, "model_keeps_the_order": false, "magnon_bandwidth_meV": null, "mean_spins_with_what_they_induce_μB": {"V": 2.0}, "chief_couplings": [{"pair": "V–V", "distance_Å": 3.03, "neighbours": 2, "spins": "opposed", "J_meV": -28.5}, {"pair": "V–V", "distance_Å": 4.74, "neighbours": 4, "spins": "half opposed", "J_meV": -0.14}, {"pair": "V–V", "distance_Å": 5.23, "neighbours": 2, "spins": "opposed", "J_meV": -0.49}, {"pair": "V–V", "distance_Å": 5.63, "neighbours": 8, "spins": "half opposed", "J_meV": 0.12}, {"pair": "V–V", "distance_Å": 6.05, "neighbours": 2, "spins": "parallel", "J_meV": -0.4}, {"pair": "V–V", "distance_Å": 6.05, "neighbours": 4, "spins": "parallel", "J_meV": 0.07}]}, "ground_state": {"method": "r²SCAN+U", "program": "dft", "energy_above_hull_meV_per_atom": 94, "magnetic_order": "antiferromagnetic"}, "notes_on_the_results": {"notes": ["They are fitted to E = −Σ J e·e over pairs of unit vectors, so a positive J favours parallel spins. There are 6 couplings, out to 6.1 Å, which take in those of longer bonds. The fit misses the energies by 0.02 meV per spin, where those energies span 58 meV per spin.", "All of one atom's couplings add up to: V +57.4 meV. In such a sum each counts as positive where it favours this order. In the model, parallel spins lie 58 meV per spin above this order, with the structure held.", "Cooled in UppASD, the model ends in a spiral or canted state, 0.11 meV per spin below this order. That gain is 0.4% of the cooled state's energy. In that state the V–V pairs at 4.74 Å that are parallel in this order have a mean cosine of −0.31, and the V–V pairs at 5.63 Å that are opposed in this order have a mean cosine of +0.31.", "In a classical Monte Carlo (UppASD) the cooled state orders at 40 K, against 223 K in mean field. That state isn't the collinear order that was calculated, but is nearly level with it and has no net moment either, so its temperatures are taken for the crystal's. In one direction its order has next to no stiffness, since its layers or chains are hardly coupled or since couplings cancel, and a lone layer or chain of such spins never quite orders. So the Monte Carlo's figure is only an estimate: the temperature at which the order spreads across the finite sample that was simulated, or across one of its layers. Whether and where the real crystal orders would depend on its anisotropy and on quantum fluctuations, which are left out."]}, "run_times": {"this_property": ["r²SCAN+U single point, 6 runs (28 atoms, spin-polarised): from 6 s (40 k-points) to 10 s (45 k-points) on 16 vCPUs (AMD EPYC), summing to 48 s.", "r²SCAN+U single point, 9 runs (spin-polarised): from 10 s (14 atoms, 72 k-points) to 41 s (28 atoms, 48 k-points) on 4 vCPUs, summing to 3.2 min.", "UppASD, classical Heisenberg Monte Carlo temperature scan with the model's ground state (4 spins and 44 couplings per cell, supercells of some thousands of spins): 74 s on 16 vCPUs (AMD EPYC).", "Together these used 45 vCPU-minutes."]}}